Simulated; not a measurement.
{"formula": "AgCrF6", "space_group": "P-1", "property": "phonon spectrum", "method": {"name": "harmonic phonons by finite displacements in r²SCAN+U", "program": "The DFT code for the forces and phonopy 4.13 for the interpolation, with our own scripts for the force constants and sums", "known_error": "In our tests of r²SCAN on magnetic insulators, mostly with a U, the highest optical frequency at Γ, without any longitudinal shift, was typically 1% from the measured one and at worst 35% (17 crystals), and the entropy, which lacks the spins' part, up to 22% too low (4)."}, "notes": ["The force constants are from frozen waves at 8 distinct wavevectors, on a superlattice that is at least 9 Å across.", "The LO–TO splitting is from Born charges and ε∞ found by perturbation theory with PBEsol+U, on the crystal as relaxed in PBEsol+U, with a U of 5 eV on Ag and 2.8 eV on Cr, so the longitudinal modes and the highest frequency are less sure than the rest.", "The optical frequencies at Γ are without the shift of the longitudinal modes.", "The sums over the modes are given whether or not the crystal survives to each temperature, and leave out anharmonicity, thermal expansion and the spins' part.", "The forces are those of its calculated ferrimagnetic order at 0 K.", "An instability between the calculated wavevectors could be missed, as could a weak one to a uniform strain.", "The Debye temperature is that of a Debye spectrum with the same mean frequency, and can lie far from the usual one, which rests on the sound waves.", "The dispersion's lines are in the reciprocal axes of the conventional cell, and run from Γ up to the wave that doubles the primitive cell. A point with * is interpolated, which is least sure for the lowest branches, and can make a real mode imaginary. At ζ = 0 the longitudinal modes have their shift for that direction. On a superlattice under 10 Å across, a low mode with * can be off by half or more, as one was in our test of HfVGe. Here the interpolation may well make the lowest modes too soft.", "A negative frequency is an imaginary one.", "Wavevectors q are in the reciprocal axes of the conventional cell.", "The remaining notes are on the crystal's structure and ground state.", "r²SCAN+U can choose the wrong magnetic order, or give one to a crystal that really has none."], "caution": "Some of these results are doubtful; see the notes after them.", "values": {"has_imaginary_modes": false, "highest_frequency_cm-1": 723, "optical_frequencies_at_gamma_cm-1": [111, 119, 128, 147, 164, 188, 198, 227, 266, 292, 311, 315, 325, 362, 411, 446, 489, 518, 543, 591, 640], "highest_longitudinal_frequency_at_gamma_cm-1": 723, "frequencies_at_zone_boundary_cm-1": {"q = (0, 1/2, 0)": [35, 44, 81, 96, 113, 115, 161, 171, 172, 191, 241, 269, 282, 312, 316, 328, 361, 419, 454, 513, 525, 551, 581, 687], "q = (0, 0, 1/2)": [53, 70, 84, 90, 110, 135, 138, 166, 188, 218, 220, 263, 301, 309, 326, 330, 361, 367, 494, 496, 512, 560, 593, 685], "q = (1/2, 1/2, 0)": [54, 69, 79, 88, 103, 123, 141, 178, 179, 224, 227, 238, 289, 295, 336, 338, 364, 376, 495, 504, 511, 546, 593, 694], "q = (1/2, 1/2, 1/2)": [56, 71, 83, 88, 119, 120, 147, 165, 170, 204, 240, 268, 269, 312, 318, 325, 378, 415, 481, 514, 527, 569, 582, 661], "q = (0, 1/2, 1/2)": [65, 83, 87, 93, 113, 125, 130, 166, 183, 215, 224, 249, 299, 303, 324, 335, 363, 368, 496, 506, 514, 547, 596, 670], "q = (1/2, 0, 0)": [67, 79, 91, 95, 98, 122, 146, 184, 185, 221, 226, 246, 290, 295, 328, 331, 363, 381, 495, 506, 526, 577, 595, 650], "q = (1/2, 0, 1/2)": [70, 79, 81, 104, 113, 116, 140, 157, 173, 194, 242, 264, 272, 308, 311, 332, 373, 422, 476, 491, 536, 555, 587, 663]}, "dispersion_cm-1": {"(ζ, 0, 0)": {"ζ = 0": [0, 0, 0, 111, 120, 128, 154, 178, 191, 198, 229, 271, 292, 311, 315, 325, 364, 411, 446, 489, 529, 591, 591, 653], "ζ = 1/8*": [22, 30, 35, 108, 122, 127, 156, 170, 189, 205, 229, 267, 291, 311, 315, 328, 362, 406, 453, 494, 527, 589, 592, 652], "ζ = 1/4*": [43, 56, 64, 101, 121, 124, 151, 168, 189, 212, 228, 258, 289, 307, 319, 332, 359, 396, 469, 506, 522, 585, 593, 651], "ζ = 3/8*": [61, 73, 82, 96, 109, 123, 146, 178, 188, 218, 227, 250, 288, 300, 324, 332, 360, 386, 485, 514, 519, 580, 594, 650], "ζ = 1/2": [67, 79, 91, 95, 98, 122, 146, 184, 185, 221, 226, 246, 290, 295, 328, 331, 363, 381, 495, 506, 526, 577, 595, 650]}, "(0, ζ, 0)": {"ζ = 0": [0, 0, 0, 111, 128, 131, 155, 165, 191, 198, 229, 271, 292, 311, 315, 325, 364, 414, 446, 489, 521, 543, 591, 724], "ζ = 1/8*": [-18, 12, 28, 105, 121, 137, 156, 165, 188, 197, 229, 269, 291, 307, 316, 325, 364, 414, 448, 493, 522, 544, 592, 719], "ζ = 1/4*": [-12, 26, 58, 93, 113, 130, 159, 166, 187, 190, 232, 267, 288, 307, 315, 326, 363, 416, 451, 500, 523, 547, 592, 707], "ζ = 3/8*": [28, 38, 79, 97, 105, 120, 160, 169, 179, 189, 237, 268, 284, 311, 315, 327, 362, 418, 453, 509, 524, 550, 586, 693], "ζ = 1/2": [35, 44, 81, 96, 113, 115, 161, 171, 172, 191, 241, 269, 282, 312, 316, 328, 361, 419, 454, 513, 525, 551, 581, 687]}, "(0, 0, ζ)": {"ζ = 0": [0, 0, 0, 111, 119, 128, 159, 170, 188, 198, 229, 272, 292, 313, 315, 325, 362, 413, 446, 489, 522, 573, 591, 662], "ζ = 1/8*": [17, 26, 36, 108, 118, 127, 160, 165, 186, 205, 229, 271, 291, 312, 316, 328, 359, 406, 452, 493, 520, 570, 592, 666], "ζ = 1/4*": [33, 49, 68, 98, 112, 129, 155, 161, 186, 213, 227, 268, 291, 312, 318, 337, 350, 394, 465, 500, 516, 566, 592, 674], "ζ = 3/8*": [46, 67, 81, 96, 104, 134, 145, 164, 188, 217, 222, 264, 297, 311, 321, 339, 349, 379, 481, 505, 511, 562, 593, 682], "ζ = 1/2": [53, 70, 84, 90, 110, 135, 138, 166, 188, 218, 220, 263, 301, 309, 326, 330, 361, 367, 494, 496, 512, 560, 593, 685]}}, "density_of_states": {"bin_width_cm-1": 40, "percent_of_modes": [1, 9, 11, 9, 9, 7, 5, 10, 8, 4, 2, 2, 7, 6, 6, 0, 3, 1]}, "mean_frequency_cm-1": 294, "mean_frequency_by_element_cm-1": {"Ag": 139, "Cr": 365, "F": 308}, "debye_temperature_of_the_mean_frequency_K": 563, "widest_gap_cm-1": 24, "branch_groups": [{"branches": 18, "range_cm-1": [0, 422], "kinetic_energy_percent": {"F": 74, "Ag": 16}}, {"branches": 5, "range_cm-1": [446, 616], "kinetic_energy_percent": {"F": 82, "Cr": 17}}, {"branches": 1, "range_cm-1": [640, 723], "kinetic_energy_percent": {"F": 56, "Cr": 44}}], "zero_point_energy_meV_per_atom": 54.6, "vibrational_free_energy_meV_per_atom": {"50 K": 54, "100 K": 51, "200 K": 38, "298 K": 17, "600 K": -87, "1000 K": -281}, "vibrational_entropy_J_per_K_mol_atoms": {"50 K": 2.7, "100 K": 7.7, "200 K": 17.1, "298 K": 24.7, "600 K": 40.3, "1000 K": 52.6}, "isochoric_heat_capacity_J_per_K_mol_atoms": {"50 K": 4.7, "100 K": 10.2, "200 K": 17.2, "298 K": 20.5, "600 K": 23.6, "1000 K": 24.4}, "isochoric_specific_heat_at_298_K_J_per_g_K": 0.599, "mean_on_site_force_constant_N_per_m": {"Ag": 185, "Cr": 547, "F": 138}, "rms_displacement_along_one_axis_at_298_K_Å": null, "rms_displacement_along_one_axis_at_0_K_Å": null, "rms_displacement_by_axis_at_298_K_Å": null}, "structure": {"cell": {"a": 4.903, "b": 5.095, "c": 5.399, "alpha": 64.86, "beta": 88.52, "gamma": 60.37}, "sites": [["Ag", "1a", 0, 0, 0], ["Cr", "1f", 0.5, 0, 0.5], ["F", "2i", 0.1278, 0.1432, 0.2808], ["F", "2i", 0.2645, 0.1644, 0.7346], ["F", "2i", 0.4522, 0.4058, 0.287]], "relaxed_in": "r²SCAN+U (U = 1 eV on Cr)", "starting_structure": "a calculated one, made by putting other elements into a structure from the Materials Project or the Crystallography Open Database and relaxing it with the learned potential PET-OMat"}, "ground_state": {"method": "r²SCAN+U", "program": "dft", "energy_above_hull_meV_per_atom": 0, "magnetic_order": "ferrimagnetic"}, "notes_on_the_results": {"notes": ["No mode is imaginary at the wavevectors that were calculated. Between them the interpolation dips to 27i cm⁻¹ in a few modes, which is probably its own error. Calculated directly at q = (1/6, 1/3, 1/6), where it gave 24i, the lowest mode is 34 cm⁻¹.", "The zone's boundary is listed only where a wave doubles the cell. The softest mode there has 45% of its kinetic energy on Ag, 35% on F and 19% on Cr, and moves the atoms mostly along a.", "The displacements are unsettled and may be far off, and the sums at 50 to 200 K are less sure than the rest, since they rest on the longest waves, which the interpolation makes too soft.", "The remaining notes are on the crystal's structure and ground state.", "The crystal has moments on Ag, which has no U, and in our tests on such compounds the gap in r²SCAN+U was typically a third of HSE06's."]}, "run_times": {"this_property": ["r²SCAN+U single point, 138 runs (spin-polarised): from 22 s (8 atoms, 640 k-points) to 3.9 min (48 atoms, 96 k-points) on 16 vCPUs (AMD EPYC), summing to 2.6 h.", "PBEsol+U single point, 4 runs (8 atoms, spin-polarised): from 4 s (48 k-points, light settings) to 16 s (80 k-points) on 4 vCPUs, summing to 39 s.", "PBEsol+U single point (8 atoms, 384 k-points, spin-polarised): 13 s on 16 vCPUs (AMD EPYC).", "PBEsol+U search for the lowest filling of the orbitals, 2 runs (8 atoms, 3×3×3 k-mesh, spin-polarised, light settings): 10 to 13 s each on 4 vCPUs (Intel Xeon).", "PBEsol+U relaxation, 3 runs (8 atoms, spin-polarised): from 17 s (180 k-points, 5 steps) to 36 s (180 k-points, 9 steps) on 4 vCPUs, summing to 77 s.", "PBEsol+U single point with band energies, 2 runs (8 atoms, 392 k-points, spin-polarised): 28 s (bands at 60 k-points) and 46 s (bands at 588 k-points) on 4 vCPUs (Intel Xeon 6975P-C).", "PBEsol+U DFPT permittivity and Born charges with their ground state (8 atoms, 392 k-points, 8×8×8 k-mesh for the field's response in a reduced basis, 1,200-point k-mesh for the sum of the electric susceptibility, spin-polarised): 2.4 min on one H100 GPU.", "phonopy, phonon spectrum and thermal properties from given force constants (8 atoms): 4 s on 4 vCPUs (AMD EPYC).", "phonopy, phonon density of states from given force constants (8 atoms): 2 s on 4 vCPUs (AMD EPYC).", "phonopy, phonon dispersion from given force constants (8 atoms): 1 s on 4 vCPUs (AMD EPYC).", "Together these used 42 vCPU-hours and 2.4 min of an H100."]}}